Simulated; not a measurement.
{"formula": "Mn3(AsO4)2", "space_group": "P2_1/c", "property": "refractive index and optical absorption", "method": {"name": "r²SCAN+U by independent particles, moved to HSE06's gap, without excitons, local fields, phonons or spin–orbit coupling", "program": "dft", "known_error": "We have no test on magnets, and in our tests on 54 other crystals with direct gaps over 1.2 eV, it missed the refractive index measured below the gap by 3% on average."}, "notes": ["In a magnet one shift for all transitions is crude, and those within an ion's own shell, which colour many such crystals, are missing.", "The onsets share the error of HSE06's gap. In our tests on eight chalcogenides of divalent manganese, HSE06 missed the measured gap by 0.3 eV on average, and was about 1 eV too narrow in the one oxide.", "The remaining notes are on the crystal's structure and ground state.", "In our tests on oxides of divalent Mn or Ni, the gap in r²SCAN with a U was mostly too narrow, by up to 1.8 eV.", "r²SCAN+U can choose the wrong magnetic order, or give one to a crystal that really has none."], "caution": "The crystal's structure or ground state is in some doubt; see the notes after the results.", "values": {"refractive_index_at_long_wavelengths": 1.79, "electronic_permittivity": 3.22, "refractive_index_at_589_nm": 1.82, "refractive_index_at_589_nm_by_polarisation": {"along b": 1.81, "at 20° from c": 1.82, "at 46° from a": 1.84}, "birefringence_at_long_wavelengths": 0.026, "birefringence_at_589_nm": 0.025, "abbe_number": 37, "onset_of_direct_absorption_at_1_per_μm_eV": 4.12, "onset_above_band_gap_eV": 0.92, "onset_of_direct_absorption_at_10_per_μm_eV": 5.51, "direct_absorption_at_589_nm_per_μm": 0, "efficiency_of_an_ideal_solar_cell_0.5_μm_thick_by_direct_absorption_percent": 0.2}, "structure": {"cell": {"a": 5.458, "b": 6.85, "c": 10.127, "beta": 115.96}, "sites": [["Mn", "2a", 0, 0, 0], ["Mn", "4e", 0.2745, 0.1477, 0.3773], ["As", "4e", 0.3476, 0.6582, 0.3052], ["O", "4e", 0.1174, 0.6997, 0.1302], ["O", "4e", 0.232, 0.0322, 0.8688], ["O", "4e", 0.3383, 0.1188, 0.1862], ["O", "4e", 0.3782, 0.6528, 0.9187]], "relaxed_in": "r²SCAN+U (U = 1.7 eV on Mn)", "starting_structure": "a measured one from the Crystallography Open Database"}, "ground_state": {"method": "r²SCAN+U", "program": "dft", "energy_above_hull_meV_per_atom": 0, "magnetic_order": "ferrimagnetic", "kind_of_order_is_decided_in_this_method": false}, "notes_on_the_results": {"notes": ["Every transition is moved up by 1.07 eV, which makes the least direct gap 3.46 eV, as in HSE06. The band gap in HSE06 is 3.20 eV, and without phonons nothing is absorbed between the two.", "The transition across r²SCAN+U's least direct gap, at Γ, is forbidden or nearly so: its Kane energy 2|p|²/m is under 0.01 eV. The first transition at that point whose mean Kane energy is 1 eV or more lies 1.86 eV higher.", "Direct absorption that is under 1 per μm, but can still matter in a thick piece, begins at the least direct gap of 3.46 eV.", "Some polarisation reaches 1 per μm at 3.90 eV, and at 4.31 eV all of them do, a spread of 0.41 eV. The first polarisation lies along b and the last at 53° from a, 90° apart.", "Up to 10 eV, the mean ε₂, smoothed, has a peak of 3.3 at 9.6 eV.", "Sunlight (AM1.5G) offers 1.1 mA/cm² above the band gap of 3.20 eV, of which a film 500 nm thick on a mirror, with no reflection at its front, absorbs 0.1 by direct transitions. With only the radiative loss of a perfect absorber with that gap, a film's efficiency would be 0.2%.", "The remaining notes are on the crystal's structure and ground state.", "The magnetic order is undecided, since the lowest states are too close to rank with confidence.", "The gap depends on the order: in r²SCAN+U and on the same k-points, another state, with opposed spins and no net moment, has a gap that is 0.21 eV wider."]}, "run_times": {"this_property": ["HSE06 single point with band energies (26 atoms, 24 k-points, bands at 2 k-points, spin-polarised): 60 s on 16 vCPUs (AMD EPYC).", "r²SCAN+U single point with independent-particle optics, 2 runs (26 atoms, 120 k-points, spin-polarised): 87 s (1 k-point for the optics, 67 empty bands) and 24 min (105 empty bands) on 16 vCPUs (AMD EPYC).", "Together these used 7.2 vCPU-hours."]}}